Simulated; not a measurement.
{"formula": "Li2TiS3", "space_group": "C2/m", "property": "band gap", "method": {"name": "HSE06, without phonons or spin–orbit coupling, but for the values that name the coupling", "program": "dft", "known_error": "In our tests on 150 semiconductors to which it gave 1 to 4 eV, HSE06 missed the measured gap by 0.3 eV on average, and was up to about 1 eV too narrow in ionic ones."}, "notes": ["Coordinates of k are in the reciprocal axes of the conventional cell."], "values": {"band_gap_eV": 1.63, "gap_type": "indirect", "valence_top_at": "Γ", "conduction_bottom_at": "zone-boundary point k = (0, 1, 0)", "least_direct_gap_eV": 1.77, "least_direct_gap_at": "zone-boundary point k = (0, 1, 0)", "band_gap_with_spin_orbit_eV": 1.61}, "structure": {"cell": {"a": 6.175, "b": 10.696, "c": 6.315, "beta": 109.22}, "sites": [["Li", "2a", 0, 0, 0], ["Li", "2d", 0, 0.5, 0.5], ["Li", "4g", 0, 0.3371, 0], ["Ti", "4h", 0, 0.1679, 0.5], ["S", "4i", 0.2254, 0, 0.7343], ["S", "8j", 0.2455, 0.1764, 0.2673]], "relaxed_in": "r²SCAN", "starting_structure": "a calculated one from the Alexandria database"}, "ground_state": {"method": "r²SCAN", "program": "dft", "energy_above_hull_meV_per_atom": 0, "band_gap_eV": 1.02, "magnetic_order": "none"}, "notes_on_the_results": {"notes": ["The gap with spin–orbit coupling is HSE06's, less the 0.02 eV that the coupling takes from the gap in r²SCAN on this structure."]}, "run_times": {"this_property": ["HSE06 single point with band energies (12 atoms, 84 k-points, bands at 5 k-points): 11 s on 16 vCPUs (AMD EPYC).", "r²SCAN+SOC single point with band energies (12 atoms, 60 k-points, with a search for the band edges over many further k-points): 5 s on 16 vCPUs (AMD EPYC).", "Together these used 4.3 vCPU-minutes.", "Of these, the runs added for a study of the band edges with spin–orbit coupling (methods run: r²SCAN+SOC) used 80 vCPU-seconds.", "A calculation may also rest on runs that weren't added for it."]}}